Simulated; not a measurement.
{"material": "amorphous SiO₂/largely crystalline HfO₂ with an oxide layer of 75% Rb and 25% U", "family": "dipole layers between amorphous silica and largely crystalline hafnia", "design": {"dopant": "Rb", "codopant": "U", "share": 25}, "added_cations_1e14_per_cm2": {"Rb": 5.44, "U": 1.81}, "method": "Learned potentials made this structure. NEP89 quenched the two films, and PET-MAD relaxed them, and then, with every mass set to 25 u, melted the middle of the stack at 5000 K, held it at 3200 K for 4.5 ps, cooled it to 1400 K in 9 ps and then to 100 K, and relaxed it. r²SCAN at 500 eV (PAW, Γ point, dipole correction) then relaxed it for up to 12 steps, towards 0.12 eV/Å. Atoms tagged 0 stayed where the potentials put them, and those tagged 2 moved as one body. The undoped stacks' and crystalline oxides' values were calculated beforehand in the DFT code, with the same PAW files. A threshold shift is the vacuum step of a blank, which is the same stack with a layer of HfO₂, less this stack's.", "check_against_measurements": "This method missed its check: for six elements, differences between mean shifts were 0.32 V off, where 0.25 was allowed and predicting no change gives 0.44. That supports a large change's direction, and not its size. The other quantities are unchecked. No measured shift was compared for Rb. No measured shift was compared for U.", "limits": "There is no silicon channel, gate metal or fixed charge, and the layer was put at the interface by hand. The potentials have no explicit long-range electrostatics. PET-MAD's energies favour large dipoles more than r²SCAN's do, so it probably exaggerates differences between layers. The slab's free faces can set its gap. The melt's height is fixed by an assumed volume for each oxide, which the added thickness mostly repeats.", "note": "This is one small glass. Its step scatters from glass to glass by 0.6 to 1.2 V, depending on the layer, so only the mean of many is a prediction. A state's shares are as the DFT code divides it among the atoms, and another division would give other shares.", "zero_of_the_shifts": "The blank only adds HfO₂ to HfO₂, which should shift nothing, yet its vacuum step lies 0.26 ± 0.05 V from that of the stack with no layer, for an unknown cause. So the zero of these shifts is unsure by about that much, and those from the blank were mostly more negative than the measured ones.", "threshold_shift_of_all_cells_V": {"mean": -1.321, "standard_error": 0.109, "cells": 113, "mean_from_the_stack_with_no_layer": -1.048}, "r2SCAN": {"vacuum_step_hafnia_less_silica_eV": 1.928, "slab_gap_eV": 1.862, "highest_filled_state_shares": {"O": 0.91, "Si": 0.0, "Hf": 0.05, "Rb": 0.0, "U": 0.04}, "lowest_empty_state_shares": {"O": 0.11, "Si": 0.0, "Hf": 0.01, "Rb": 0.0, "U": 0.87}, "threshold_shift_V": -2.382, "largest_force_left_eV_per_angstrom": 0.12, "dopants": {"Rb": {"effective_coordination_number": 6.33, "oxygen_bond_angstrom": 2.918, "share_of_its_oxygens_on_Si": 0.58, "share_of_its_oxygens_on_Hf": 0.42}, "U": {"effective_coordination_number": 4.35, "oxygen_bond_angstrom": 1.998, "share_of_its_oxygens_on_Si": 0.0, "share_of_its_oxygens_on_Hf": 0.8}}, "Si_O_Si_bridges": 46, "oxygens_on_one_Si": 4, "O_O_bonds": 0}, "structure_from_the_learned_potentials": {"cell_angstrom": [10.5, 10.5, 30.0], "elements": "O O Si Si Si O O O Si O O Si O O Si O Si O Si Si O O O O O Si O Si O O O O Si O Si Si O O Si O O O O Si O O O O O O Si O O Si O O O O O O Si O Si O Si Si O O O Si Si O O O O O O O Hf O O Hf O Hf O Hf Hf O Hf O Hf Hf O O Hf O O O Hf O O O O O O Hf O O Hf O O Hf O O Hf O Hf O Hf O Hf Hf Hf O Hf O Hf O O O Hf O O O O O O O O O Hf O O Hf Rb O O Rb O U O O U O Rb O O Rb Rb O Rb", "tags": "11100011100110011011101000011110000000100010011110101111001111101011100022111121112122111221121122212221122111211111211112212211121212112211111211111111111111111", "positions_angstrom": [[5.508, 9.882, 11.27], [9.572, 0.714, 10.767], [0.707, 6.252, 11.188], [5.177, 0.056, 6.955], [10.236, 8.836, 7.341], [8.065, 0.122, 8.654], [3.806, 2.585, 14.96], [2.239, 9.623, 10.093], [3.996, 2.228, 13.41], [1.141, 4.42, 7.734], [4.697, 5.555, 5.774], [1.388, 3.567, 12.982], [3.863, 0.639, 13.1], [2.021, 5.082, 5.37], [1.091, 3.98, 6.168], [1.287, 7.628, 11.792], [4.69, 9.745, 12.718], [6.965, 6.523, 6.918], [9.07, 10.006, 9.789], [4.768, 4.747, 9.573], [1.085, 6.19, 9.61], [5.476, 10.496, 8.518], [8.04, 6.779, 9.303], [4.266, 1.364, 6.556], [8.49, 2.088, 6.925], [3.159, 6.142, 5.9], [2.283, 10.496, 5.584], [5.437, 0.472, 10.08], [1.325, 3.902, 14.53], [1.437, 1.614, 10.463], [5.276, 5.917, 10.557], [9.384, 10.019, 6.545], [2.674, 8.983, 6.098], [4.204, 9.258, 6.675], [2.622, 1.268, 6.568], [8.585, 3.684, 6.581], [8.774, 4.814, 7.762], [2.877, 6.382, 7.487], [2.489, 0.688, 9.667], [6.706, 0.15, 6.349], [2.934, 7.616, 5.216], [1.292, 8.655, 6.93], [0.984, 10.198, 12.268], [8.154, 0.487, 7.076], [1.854, 2.555, 5.99], [8.481, 8.891, 10.798], [3.171, 4.718, 9.4], [5.512, 2.529, 12.856], [4.924, 3.392, 10.386], [9.471, 7.399, 7.148], [6.066, 2.909, 11.39], [7.084, 4.106, 5.991], [7.216, 6.893, 11.875], [0.434, 1.08, 11.611], [6.584, 1.586, 10.559], [5.485, 9.232, 13.955], [10.009, 3.853, 5.735], [5.543, 4.683, 8.138], [3.416, 8.784, 12.318], [9.613, 6.418, 11.303], [8.324, 7.28, 10.813], [5.448, 5.546, 13.319], [2.017, 9.073, 11.619], [2.164, 1.002, 8.128], [6.167, 5.652, 11.951], [2.068, 5.464, 8.551], [1.632, 8.858, 14.516], [3.946, 1.107, 10.146], [7.052, 4.204, 11.564], [8.352, 6.4, 7.78], [6.032, 5.204, 6.664], [10.206, 9.215, 8.921], [9.383, 3.325, 23.139], [1.877, 10.186, 22.52], [8.452, 9.966, 18.115], [4.714, 6.634, 19.267], [8.556, 8.064, 14.851], [10.054, 6.626, 18.742], [3.32, 8.586, 22.969], [8.877, 1.845, 16.97], [7.61, 4.537, 21.1], [8.642, 5.031, 19.451], [9.962, 8.67, 24.784], [5.848, 3.67, 21.845], [1.908, 1.591, 24.445], [3.089, 1.55, 22.782], [8.834, 8.484, 19.355], [5.054, 5.731, 21.924], [3.406, 4.877, 19.054], [4.137, 3.368, 22.935], [8.694, 1.407, 22.935], [0.643, 0.167, 20.892], [7.533, 3.879, 18.284], [6.818, 4.742, 23.68], [6.009, 10.385, 21.811], [7.532, 1.108, 20.483], [9.774, 7.02, 22.898], [7.22, 7.733, 24.71], [5.945, 6.606, 23.759], [2.142, 6.784, 19.13], [9.888, 10.161, 22.644], [1.513, 3.542, 22.646], [1.989, 8.638, 24.599], [6.83, 2.134, 22.647], [9.85, 10.485, 15.088], [0.634, 6.912, 24.359], [1.731, 6.801, 22.66], [10.108, 1.753, 21.421], [3.616, 8.48, 19.142], [2.427, 5.086, 20.933], [1.9, 5.017, 24.668], [4.34, 1.675, 19.165], [9.649, 3.252, 19.397], [6.05, 1.3, 18.236], [10.431, 0.388, 17.062], [3.056, 8.068, 17.198], [8.728, 5.229, 22.9], [4.755, 3.689, 20.049], [0.826, 3.375, 20.621], [3.843, 3.091, 17.757], [2.452, 3.302, 16.331], [3.031, 5.162, 22.96], [0.52, 3.374, 24.34], [4.808, 1.372, 21.127], [8.39, 8.529, 23.305], [9.904, 1.409, 24.627], [1.353, 7.031, 17.261], [10.186, 5.209, 21.077], [7.544, 6.879, 19.328], [7.387, 10.323, 23.303], [0.988, 6.815, 20.729], [9.924, 5.2, 24.68], [0.082, 0.613, 19.043], [5.404, 8.377, 22.522], [7.44, 6.851, 22.315], [2.814, 8.306, 21.017], [3.95, 6.753, 24.02], [4.316, 0.01, 23.207], [3.357, 10.472, 18.791], [5.361, 9.098, 20.092], [6.068, 7.27, 20.708], [2.148, 1.68, 20.894], [0.404, 6.634, 15.486], [0.696, 10.259, 24.233], [9.371, 3.552, 10.136], [1.351, 1.687, 16.579], [0.356, 8.878, 16.988], [3.048, 6.422, 14.074], [7.782, 8.936, 21.027], [10.337, 8.526, 14.74], [2.514, 5.287, 16.921], [1.091, 4.907, 12.015], [8.044, 1.771, 18.753], [1.692, 3.773, 18.904], [6.06, 7.102, 15.609], [0.09, 8.65, 20.42], [0.258, 2.389, 12.56], [7.136, 0.494, 15.182], [3.55, 10.346, 15.922], [2.862, 3.034, 12.554], [9.255, 4.342, 15.701]]}, "structure_after_r2SCAN": {"cell_angstrom": [10.5, 10.5, 30.0], "elements": "O O Si Si Si O O O Si O O Si O O Si O Si O Si Si O O O O O Si O Si O O O O Si O Si Si O O Si O O O O Si O O O O O O Si O O Si O O O O O O Si O Si O Si Si O O O Si Si O O O O O O O Hf O O Hf O Hf O Hf Hf O Hf O Hf Hf O O Hf O O O Hf O O O O O O Hf O O Hf O O Hf O O Hf O Hf O Hf O Hf Hf Hf O Hf O Hf O O O Hf O O O O O O O O O Hf O O Hf Rb O O Rb O U O O U O Rb O O Rb Rb O Rb", "tags": "11100011100110011011101000011110000000100010011110101111001111101011100022111121112122111221121122212221122111211111211112212211121212112211111211111111111111111", "positions_angstrom": [[5.5, 9.825, 11.203], [9.57, 0.718, 10.761], [0.7, 6.25, 11.166], [5.177, 0.056, 6.955], [10.236, 8.836, 7.341], [8.065, 0.122, 8.654], [3.78, 2.489, 14.924], [2.24, 9.643, 10.097], [3.988, 2.186, 13.385], [1.141, 4.42, 7.734], [4.697, 5.555, 5.774], [1.4, 3.563, 12.973], [3.9, 0.607, 12.985], [2.021, 5.082, 5.37], [1.091, 3.98, 6.168], [1.259, 7.652, 11.674], [4.706, 9.688, 12.669], [6.965, 6.523, 6.918], [9.072, 10.008, 9.794], [4.772, 4.757, 9.577], [1.043, 6.163, 9.576], [5.476, 10.496, 8.518], [8.031, 6.779, 9.295], [4.266, 1.364, 6.556], [8.49, 2.088, 6.925], [3.159, 6.142, 5.9], [2.283, 10.496, 5.584], [5.425, 0.47, 10.08], [1.334, 3.883, 14.512], [1.409, 1.648, 10.42], [5.291, 5.928, 10.542], [9.384, 10.019, 6.545], [2.674, 8.983, 6.098], [4.204, 9.258, 6.675], [2.622, 1.268, 6.568], [8.585, 3.684, 6.581], [8.774, 4.814, 7.762], [2.877, 6.382, 7.487], [2.481, 0.7, 9.678], [6.706, 0.15, 6.349], [2.934, 7.616, 5.216], [1.292, 8.655, 6.93], [1.024, 10.262, 12.251], [8.154, 0.487, 7.076], [1.854, 2.555, 5.99], [8.481, 8.883, 10.787], [3.175, 4.736, 9.403], [5.493, 2.547, 12.834], [4.95, 3.391, 10.352], [9.471, 7.399, 7.148], [6.067, 2.906, 11.386], [7.084, 4.106, 5.991], [7.217, 6.888, 11.872], [0.436, 1.11, 11.596], [6.576, 1.573, 10.56], [5.482, 9.128, 13.891], [10.009, 3.853, 5.735], [5.543, 4.683, 8.138], [3.414, 8.745, 12.278], [9.602, 6.4, 11.292], [8.319, 7.273, 10.808], [5.441, 5.504, 13.294], [2.002, 9.089, 11.637], [2.164, 1.002, 8.128], [6.171, 5.647, 11.944], [2.068, 5.464, 8.551], [1.408, 8.624, 14.244], [3.947, 1.132, 10.117], [7.058, 4.204, 11.538], [8.352, 6.4, 7.78], [6.032, 5.204, 6.664], [10.206, 9.215, 8.921], [9.642, 3.299, 22.87], [2.136, 10.16, 22.251], [8.564, 9.93, 17.882], [4.973, 6.575, 18.954], [8.442, 7.716, 15.172], [10.338, 6.578, 18.569], [3.579, 8.56, 22.699], [8.977, 1.805, 16.758], [7.842, 4.516, 20.818], [8.89, 5.04, 19.204], [10.221, 8.644, 24.514], [6.122, 3.639, 21.635], [2.167, 1.565, 24.176], [3.348, 1.524, 22.513], [9.073, 8.486, 19.112], [5.291, 5.719, 21.653], [3.678, 4.866, 18.829], [4.396, 3.342, 22.665], [8.954, 1.381, 22.665], [0.907, 0.128, 20.626], [7.782, 3.922, 18.008], [7.078, 4.716, 23.41], [6.279, 10.341, 21.559], [7.887, 1.077, 20.355], [10.033, 6.994, 22.628], [7.48, 7.707, 24.441], [6.204, 6.58, 23.489], [2.401, 6.763, 18.924], [10.147, 10.135, 22.374], [1.772, 3.516, 22.376], [2.248, 8.612, 24.329], [7.093, 2.138, 22.464], [9.714, 10.236, 14.963], [0.894, 6.886, 24.089], [1.99, 6.775, 22.391], [10.479, 1.741, 21.209], [3.856, 8.45, 18.89], [2.646, 5.01, 20.639], [2.16, 4.991, 24.399], [4.49, 1.656, 18.999], [9.844, 3.201, 19.209], [6.281, 1.348, 18.153], [10.45, 0.291, 16.83], [3.237, 8.016, 16.956], [8.987, 5.203, 22.63], [4.979, 3.667, 19.83], [1.086, 3.344, 20.354], [4.038, 3.06, 17.568], [2.447, 3.268, 16.364], [3.291, 5.136, 22.69], [0.779, 3.348, 24.07], [5.098, 1.352, 20.9], [8.65, 8.503, 23.036], [10.163, 1.383, 24.358], [1.539, 6.944, 17.103], [10.423, 5.164, 20.835], [7.803, 6.873, 19.06], [7.647, 10.297, 23.034], [1.201, 6.788, 20.494], [10.183, 5.174, 24.41], [0.149, 0.538, 18.825], [5.664, 8.351, 22.252], [7.694, 6.824, 22.036], [3.073, 8.301, 20.754], [4.209, 6.727, 23.751], [4.575, -0.016, 22.937], [3.579, 10.425, 18.529], [5.615, 9.038, 19.8], [6.315, 7.224, 20.446], [2.471, 1.668, 20.533], [0.403, 6.441, 15.458], [0.955, 10.233, 23.964], [9.378, 3.556, 10.155], [1.37, 1.589, 16.403], [0.46, 8.774, 16.823], [3.063, 6.391, 13.988], [8.023, 8.916, 20.769], [10.159, 8.244, 14.723], [2.774, 5.295, 16.706], [1.108, 4.916, 11.992], [8.254, 1.821, 18.594], [1.848, 3.744, 18.532], [5.878, 6.838, 15.873], [0.333, 8.624, 20.183], [0.231, 2.428, 12.52], [6.998, 0.109, 15.533], [3.303, 10.246, 15.653], [2.85, 2.994, 12.51], [9.063, 4.256, 15.409]]}, "run_times": ["melt and quench of 2 cells with the learned potential PET-MAD, 64 runs (161 atoms): 2,244 to 7,553 s each on 4 vCPUs (AMD EPYC, Intel Xeon).", "r²SCAN relaxation, 122 runs (161 atoms): 326 to 2,683 s each on 16 vCPUs (AMD EPYC, Intel Xeon).", "HSE06 single point, 2 runs (161 atoms): 611 to 837 s each on 16 vCPUs (AMD EPYC)."]}